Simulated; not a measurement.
{"formula": "RaSr5Te6", "space_group": "C2/m", "property": "electric field gradients and quadrupole couplings", "method": {"name": "r²SCAN+rVV10", "program": "dft", "known_error": "In our tests on 74 crystals, 83 quadrupole couplings of various elements lay typically 10% from the measured ones, and within 25% four times in five, though small ones can be far off."}, "notes": ["The gradients are for atoms at rest. Vzz is the tensor's principal value of largest size. A coupling is the size of eQVzz/h, for the isotope's tabulated quadrupole moment Q (Stone, IAEA, INDC(NDS)-0833, 2021). A site's number counts its element's sites in the structure's order.", "Spin–orbit coupling is left out, which can move the gradients at and beside Te. In our tests it moved some heavy elements' by next to nothing, and Bi's in Bi₂Se₃ by over half.", "We haven't compared a gradient at Ra with measurement, so the known error doesn't cover it.", "The remaining notes are on the crystal's structure and ground state.", "Nearly all the compounds of Ra from which the hull is built are copies of like elements' compounds, so a missing competing phase is likelier than usual.", "The gap in r²SCAN+rVV10 is typically 20 to 30% too narrow, by our tests.", "With spin–orbit coupling a gap in r²SCAN+rVV10 is usually too narrow, so it needn't be nearer the real one than the gap without."], "structure": {"cell": {"a": 8.288, "b": 14.352, "c": 8.283, "beta": 109.53}, "sites": [["Ra", "2a", 0, 0, 0], ["Sr", "2d", 0, 0.5, 0.5], ["Sr", "4g", 0, 0.3325, 0], ["Sr", "4h", 0, 0.1643, 0.5], ["Te", "4i", 0.2596, 0, 0.7436], ["Te", "8j", 0.2416, 0.3275, 0.7431]], "relaxed_in": "r²SCAN+rVV10", "starting_structure": "a guess, made by putting other elements into another crystal's structure, with its cell estimated from like compounds, by learned potentials and a fit to DFT's volumes"}, "values": {"sites": {"Ra": {"Vzz_1e21_V_per_m2": 0.91, "asymmetry": 0.6}, "Sr1": {"Vzz_1e21_V_per_m2": -2.39, "asymmetry": 0.4, "Vzz_axis": "towards a neighbouring Te", "isotope": "87Sr", "quadrupole_coupling_size_MHz": 17.6, "highest_NQR_line_MHz": 2.9}, "Sr2": {"Vzz_1e21_V_per_m2": -0.42, "asymmetry": 0.25, "Vzz_axis": "at 56° to its shortest bond (to Te)", "isotope": "87Sr", "quadrupole_coupling_size_MHz": 3.11, "highest_NQR_line_MHz": 0.516}, "Sr3": {"Vzz_1e21_V_per_m2": 1.31, "asymmetry": 0.12, "Vzz_axis": "towards a neighbouring Te", "isotope": "87Sr", "quadrupole_coupling_size_MHz": 9.67, "highest_NQR_line_MHz": 1.61}, "Te1": {"Vzz_1e21_V_per_m2": -4.3, "asymmetry": 0.5}, "Te2": {"Vzz_1e21_V_per_m2": -4.23, "asymmetry": 0.27}}}, "ground_state": {"method": "r²SCAN+rVV10", "program": "dft", "energy_above_hull_meV_per_atom": 16, "magnetic_order": "none"}, "run_times": {"this_property": ["r²SCAN+rVV10 single point with electric field gradients (12 atoms, 100 k-points): 9 s on 16 vCPUs (AMD EPYC)."]}}